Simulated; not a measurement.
{"material": "amorphous Al₇₁Si₂₉ oxynitride with 18% N", "family": "silicate glasses and oxynitrides", "design": {"base": "Al", "second": "Si", "second_percent": 29, "third": null, "third_percent": 0, "fourth": null, "fourth_percent": 0, "nitrogen": 18}, "nominal_atomic_percent": {"Al": 28.3, "N": 10.83, "O": 49.32, "Si": 11.56}, "method": "One cell of this glass, which learned potentials quenched from the melt and DFT then relaxed. One cell's values scatter about the glass's. Springs kept the hot anions from pairing. So fast a quench leaves more disorder than a real glass has, and the composition may really crystallise or unmix. VASP then calculated the cells in r²SCAN+rVV10 at one k-point, without spin. A cell counts as relaxed if no force is over 0.15 eV/Å. A learned potential proposes how the ions follow a strain or a field, and directions in which it slides are pinned. That can leave one cell's modulus a fifth too high. The moduli are Voigt's averages, an upper bound. Neighbours are counted within 1.32 times the cation's usual distance to its three nearest anions, and their means are over the cations. The mean bond length averages each kind of bond's median. The formation energy is from the elements' crystals and molecules, whose runs had their own cutoff and k-meshes, with no correction. The electrons' responses are plain r²SCAN's. The spectrum is of independent electrons on a finer mesh, with the empty bands raised by HSE06's shift. Tauc's line is fitted where α is 30,000 to 200,000 per cm, and no gap is given where it ends well below the cells' lowest transitions. The index is at 633 nm, from ε∞ in a finite field, with that spectrum's dispersion.", "check_against_measurements": {"summary": "Against measurements on dense films and bulk glasses of oxides and oxynitrides, this method's mean error, and its root-mean-square error in a change, were: density 1% low and 5% (45 cases); Young's modulus 18% low and 21% (29 cases); index 1% high and 3% (34 cases); dielectric constant κ 3% low and 37% (76 cases); Tauc gap 13% low and 23% (31 cases, and 1 with no value). Over amorphous materials of all sorts, they were 1% high and 2% for 50 bond lengths, and 1% high and 13% for 53 coordination numbers. No formation energy or thermal conductivity was compared.", "properties": {"density": {"bar": "met", "least_change_taken_as_resolved": "12%"}, "Young's modulus": {"bar": "missed, with an error in a change of 21% (23% among films), against a bar of 11% and 64% for predicting no change", "least_change_taken_as_resolved": "26%"}, "refractive index": {"bar": "missed, with an error in a change of 4.1% among films, against a bar of 3.5% and 19% for predicting no change", "least_change_taken_as_resolved": "7%"}, "dielectric constant κ": {"bar": "missed, with an error in a change of 37% (45% among films), against a bar of 15% and 90% for predicting no change", "least_change_taken_as_resolved": "57%"}, "Tauc gap": {"bar": "missed, with an error in a change of 23%, against a bar of 9% and 39% for predicting no change", "least_change_taken_as_resolved": "26%"}, "mean bond length": {"bar": "missed, with an error in a change of 2.7% among films, against a bar of 2% and 22% for predicting no change", "least_change_taken_as_resolved": "4%"}, "mean coordination number": {"bar": "missed, with an error in a change of 13% (15% among films), against a bar of 10% and 69% for predicting no change", "least_change_taken_as_resolved": "17%"}}}, "atoms_in_the_cell": {"Al": 29, "N": 11, "O": 51, "Si": 12}, "density_g_per_cm3": 3.106, "youngs_modulus_gpa": 168.388, "mean_coordination": 4.488, "mean_bond_length_angstrom": 1.791, "formation_energy_ev_per_atom": -2.74, "static_dielectric_constant": 9.241, "refractive_index": 1.732, "tauc_gap_ev": 5.579, "bulk_modulus_gpa": 126.824, "shear_modulus_gpa": 65.843, "electronic_dielectric_constant": 2.949, "hse06_gap_between_levels_at_gamma_ev": 4.935, "failures": [], "structure_from_the_learned_potential": {"cubic_cell_side_angstrom": 10.381, "positions_angstrom": {"Al": [[5.326, 4.03, 4.591], [2.467, 5.636, 2.293], [7.149, 4.713, 2.453], [5.283, 4.637, 7.172], [9.157, 3.91, 8.603], [8.692, 7.498, 9.018], [1.175, 5.504, 7.998], [9.479, 2.583, 0.88], [4.32, 6.944, 4.868], [7.707, 7.561, 1.406], [3.134, 2.971, 1.114], [3.688, 1.806, 6.625], [0.055, 1.324, 4.855], [0.173, 4.071, 6.232], [4.112, 10.181, 1.847], [6.679, 5.131, 9.871], [2.302, 2.721, 3.981], [4.995, 1.125, 4.143], [1.507, 0.71, 1.682], [1.398, 0.16, 7.304], [9.264, 0.7, 8.164], [1.244, 8.365, 1.868], [0.016, 9.725, 10.114], [1.417, 2.429, 9.1], [4.559, 3.479, 9.32], [3.953, 8.625, 7.267], [1.603, 6.982, 5.043], [8.006, 0.405, 5.091], [6.181, 0.057, 6.952]], "N": [[6.534, 6.051, 1.143], [0.038, 9.806, 1.548], [4.012, 2.544, 4.808], [6.566, 0.962, 10.362], [5.037, 5.295, 8.96], [0.56, 3.859, 8.227], [1.463, 1.072, 3.505], [2.358, 6.317, 8.986], [8.599, 6.028, 2.728], [3.723, 6.205, 1.007], [8.911, 2.254, 9.465]], "O": [[7.325, 3.299, 1.342], [3.229, 1.32, 1.493], [5.662, 1.256, 2.513], [1.652, 8.58, 3.723], [6.316, 0.842, 5.222], [5.09, 7.303, 3.277], [2.757, 6.154, 3.932], [0.063, 7.045, 8.301], [7.593, 9.425, 6.181], [2.062, 8.968, 7.917], [8.677, 2.072, 4.98], [2.431, 3.833, 2.498], [2.853, 3.274, 9.802], [5.461, 7.968, 6.151], [2.269, 1.672, 7.634], [5.157, 9.308, 0.826], [7.08, 3.775, 3.996], [7.616, 6.946, 5.029], [2.537, 9.492, 1.585], [9.23, 7.033, 0.463], [9.357, 10.304, 4.076], [7.297, 8.353, 10.208], [2.063, 10.36, 5.683], [5.22, 4.783, 2.919], [4.291, 7.879, 8.883], [6.463, 3.335, 9.117], [7.918, 9.061, 2.346], [0.616, 0.63, 8.988], [5.963, 9.64, 8.472], [8.27, 5.313, 9.195], [9.175, 9.391, 8.904], [10.26, 7.132, 4.696], [4.431, 3.098, 7.579], [1.135, 8.383, 10.273], [9.886, 4.333, 1.04], [7.637, 7.247, 7.639], [8.881, 3.549, 6.89], [0.872, 2.082, 0.641], [3.91, 10.143, 3.718], [0.942, 2.918, 5.149], [0.915, 6.496, 1.908], [1.226, 5.536, 6.233], [7.47, 1.169, 7.707], [4.733, 5.371, 5.653], [8.785, 1.365, 1.98], [6.531, 3.802, 6.215], [3.054, 7.712, 5.91], [4.91, 3.073, 0.717], [9.18, 4.758, 4.994], [10.129, 0.638, 6.595], [4.387, 0.126, 6.786]], "Si": [[7.103, 7.839, 6.285], [6.19, 2.095, 1.23], [6.22, 9.596, 10.044], [1.487, 7.741, 8.856], [7.994, 3.559, 5.437], [5.081, 6.239, 2.05], [3.912, 6.481, 9.604], [9.045, 10.211, 2.433], [8.964, 6.302, 4.379], [9.79, 5.863, 1.487], [7.282, 1.93, 9.172], [2.269, 10.034, 4.136]]}}, "structure_relaxed_by_dft": {"cubic_cell_side_angstrom": 10.376, "positions_angstrom": {"Al": [[5.332, 4.033, 4.59], [2.462, 5.627, 2.296], [7.137, 4.712, 2.443], [5.291, 4.643, 7.166], [9.152, 3.904, 8.593], [8.682, 7.494, 9.018], [1.152, 5.512, 7.995], [9.475, 2.58, 0.877], [4.311, 6.948, 4.86], [7.704, 7.557, 1.409], [3.124, 2.964, 1.104], [3.691, 1.816, 6.624], [0.072, 1.314, 4.855], [0.177, 4.072, 6.227], [4.119, 10.175, 1.855], [6.671, 5.138, 9.855], [2.309, 2.717, 3.974], [5.007, 1.111, 4.153], [1.515, 0.704, 1.669], [1.39, 0.158, 7.302], [9.256, 0.697, 8.164], [1.253, 8.356, 1.862], [0.013, 9.722, 10.113], [1.422, 2.429, 9.083], [4.559, 3.483, 9.313], [3.942, 8.627, 7.255], [1.596, 6.983, 5.04], [8.03, 0.404, 5.126], [6.177, 0.047, 6.949]], "N": [[6.526, 6.053, 1.136], [0.038, 9.787, 1.555], [4.015, 2.541, 4.803], [6.558, 0.964, 10.355], [5.027, 5.303, 8.955], [0.563, 3.852, 8.209], [1.462, 1.072, 3.493], [2.34, 6.305, 8.994], [8.597, 6.03, 2.722], [3.711, 6.204, 1.009], [8.906, 2.245, 9.455]], "O": [[7.323, 3.292, 1.344], [3.234, 1.316, 1.493], [5.656, 1.249, 2.517], [1.653, 8.571, 3.714], [6.331, 0.828, 5.227], [5.085, 7.314, 3.276], [2.755, 6.148, 3.933], [0.052, 7.046, 8.301], [7.602, 9.404, 6.192], [2.05, 8.964, 7.9], [8.682, 2.074, 4.971], [2.424, 3.824, 2.496], [2.853, 3.269, 9.788], [5.454, 7.972, 6.148], [2.272, 1.666, 7.632], [5.162, 9.297, 0.835], [7.088, 3.784, 3.988], [7.605, 6.922, 5.034], [2.544, 9.485, 1.584], [9.225, 7.027, 0.458], [9.359, 10.293, 4.082], [7.296, 8.346, 10.205], [2.04, 10.369, 5.675], [5.225, 4.792, 2.922], [4.269, 7.887, 8.873], [6.455, 3.337, 9.113], [7.912, 9.054, 2.346], [0.612, 0.629, 8.979], [5.956, 9.636, 8.472], [8.27, 5.303, 9.196], [9.164, 9.387, 8.905], [10.249, 7.142, 4.693], [4.426, 3.11, 7.569], [1.141, 8.384, 10.268], [9.889, 4.324, 1.042], [7.617, 7.225, 7.648], [8.875, 3.557, 6.884], [0.878, 2.077, 0.633], [3.909, 10.138, 3.724], [0.952, 2.915, 5.145], [0.913, 6.493, 1.907], [1.218, 5.547, 6.23], [7.462, 1.165, 7.701], [4.743, 5.382, 5.648], [8.796, 1.367, 1.984], [6.525, 3.794, 6.202], [3.047, 7.723, 5.895], [4.903, 3.071, 0.717], [9.194, 4.754, 4.981], [10.108, 0.629, 6.589], [4.382, 0.133, 6.784]], "Si": [[7.096, 7.825, 6.288], [6.183, 2.094, 1.235], [6.22, 9.591, 10.043], [1.487, 7.738, 8.851], [7.997, 3.558, 5.428], [5.077, 6.247, 2.044], [3.898, 6.483, 9.6], [9.044, 10.203, 2.44], [8.959, 6.297, 4.373], [9.786, 5.858, 1.484], [7.274, 1.932, 9.164], [2.265, 10.028, 4.131]]}}, "run_times": ["melt and quench on the learned potential PET-MAD-S 1.6 (with VASP's single points, to correct its pressure), 6 runs (100 to 103 atoms): 12,759 to 13,403 s each on 4 vCPUs (AMD EPYC).", "r²SCAN+rVV10 relaxation in VASP, 6 runs (100 to 103 atoms): 306 to 726 s each on 16 vCPUs (AMD EPYC).", "r²SCAN response to a field in VASP, 4 runs (100 to 103 atoms): 903 to 1,217 s each on 16 vCPUs (AMD EPYC).", "r²SCAN+rVV10 force constants in VASP, 4 runs (100 to 103 atoms): 422 to 652 s each on 16 vCPUs (AMD EPYC).", "r²SCAN+rVV10 elastic constants in VASP, 6 runs (100 to 103 atoms): 808 to 1,447 s each on 16 vCPUs (AMD EPYC).", "HSE06 levels in VASP, 4 runs (100 to 103 atoms): 109 to 168 s each on 16 vCPUs (AMD EPYC).", "r²SCAN optical spectrum in VASP, 4 runs (100 to 103 atoms): 365 to 742 s each on 16 vCPUs (AMD EPYC)."]}